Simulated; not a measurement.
{"title": "Nb dissolved in CsCl-type RuSi", "series": ["Guests in CsCl-type RuSi, between the sites", "Guests in CsCl-type RuSi, on the Ru site", "Guests in CsCl-type RuSi, on the Si site", "Nb in silicides, between the sites", "Nb in silicides, on a metal's site", "Nb in silicides, on a non-metal's site"], "method": "Plane-wave PAW DFT in our DFT code, in a neutral periodic cell of the ideal crystal, of fixed size, at 0 K, with no zero-point energy or spin–orbit coupling. The learned potential PET-OMat-S 1.0 proposed starting structures, and gives none of the values. r²SCAN relaxed them with quicker settings: a 2×2×2 k-mesh, a smearing of 0.2 eV, coarser grids, larger cores for a host's late metals, and plane waves that fade out around 390 eV. r²SCAN's energies are single points at those structures, on a 6×6×6 mesh (interpolated from a coarser one) with that cutoff at 450 eV and a search for lower electronic and magnetic states, and are extrapolated from a smearing of 0.1 eV to none. PBEsol, RPBE and optB86b-vdW gave single points on the coarse mesh, with spin only where r²SCAN has moments and with those structures stretched to each one's own lattice, and take r²SCAN's correction for the mesh.", "definitions": "A solution energy is that of putting one guest atom in the crystal, and is positive where that costs energy. The guest comes from body-centred cubic Nb. A removed host atom goes to a reservoir at either of two limits. Each is where the host meets that pure element (hexagonal close-packed Ru; diamond-cubic Si) or, if that comes first, where the other element's vacancies cost nothing. Each method has its own limits, which are named as in r²SCAN. These are outer bounds, which ignore antisites, the host's other compounds and any that the guest would form. A relaxation volume is by how much the defect would swell a free crystal, from the cell's pressure. The strain energy is roughly what that swelling would take off the solution energy, and hasn't been taken off. A route's highest saddle includes the making of any vacancy, and so is its activation energy in equilibrium, along its easiest direction. Routes and sites that aren't listed aren't compared, and may be lower.", "known_errors": "These solution energies haven't been checked against measurements. Interstitials' barriers in compounds haven't been checked against measurements. In compounds, activation energies were on average 51% off the measured ones, and 9 of 10 were too high. That misses our mark for the values. In tests, a final mesh 1.6 times as dense moved 9 solution energies by 0.03 eV on average (0.9% of their size, and 0.06 eV at most). Cells of twice the size moved 15 solution energies by 0.05 eV on average (1.4% of their size, and 0.19 eV at most). VASP in our DFT code's place moved 9 solution energies by 0.01 eV on average (0.3% of their size, and 0.03 eV at most).", "doubts": ["Some of these results are doubtful; see the notes after them."], "host": {"name": "CsCl-type RuSi", "structure": "CsCl type", "space_group": "Pm-3m (221)", "r²SCAN lattice constants, Å": [2.914, 2.914, 2.914], "r²SCAN bulk modulus, GPa": 279, "supercell": "108 sites, at least 12.36 Å from their images", "formation energy, eV per atom": {"PBEsol": -0.71, "RPBE": -0.6, "optB86b-vdW": -0.59}, "r²SCAN mean Bader charges, e": {"Ru": -0.78, "Si": 0.78}, "r²SCAN chemical potentials, in eV from the pure elements'": {"Si-rich": {"Ru": -1.3, "Si": 0.0}}}, "sites": {"on the Ru site": {"solution energy, eV": {"against pure Ru": {"r²SCAN": 1.52, "PBEsol": 1.36, "RPBE": 1.31, "optB86b-vdW": 1.26}, "Ru-rich (where Si vacancies cost nothing)": {"PBEsol": 0.85, "RPBE": 0.58, "optB86b-vdW": 0.69}, "Si-rich": {"r²SCAN": 0.23, "PBEsol": -0.07, "RPBE": 0.11, "optB86b-vdW": 0.09}}, "in r²SCAN": {"guest's nearest atoms' distances, Å": {"Si": [2.55, 2.55, 2.55, 2.55, 2.55, 2.55, 2.55, 2.55], "Ru": [3.0, 3.0, 3.0, 3.0, 3.0, 3.01]}, "guest's Bader charge, e": 0.64, "guest's Bader volume, Å³": 12.8, "guest's moment, μB": 0.0, "relaxation volume, Å³": 5.2, "those distances in the perfect crystal, Å": {"Si": [2.52, 2.52, 2.52, 2.52, 2.52, 2.52, 2.52, 2.52], "Ru": [2.91, 2.91, 2.91, 2.91, 2.91, 2.91]}, "guest's distance from the site, Å": 0.0, "largest move of a host atom, Å": 0.09, "strain energy of the fixed cell, eV": 0.02, "atoms around the guest (x y z from it, Å)": "Si -1.48 -1.47 1.47; Si 1.48 -1.47 1.47; Si 1.48 1.48 1.46; Si -1.47 1.48 1.47; Si -1.48 -1.47 -1.47; Si 1.48 -1.47 -1.47; Si -1.47 1.48 -1.47; Si 1.48 1.48 -1.47; Ru 0.00 -3.00 0.00; Ru 0.00 0.00 -3.00; Ru -3.00 0.00 0.00; Ru 0.00 0.00 3.00; Ru 0.00 3.00 0.00; Ru 3.01 0.00 0.00"}}, "on the Si site": {"solution energy, eV": {"against pure Si": {"r²SCAN": 0.92, "PBEsol": 1.3, "RPBE": 1.04}, "Ru-rich (where Si vacancies cost nothing)": {"PBEsol": 0.38, "RPBE": 0.57, "optB86b-vdW": 0.42}, "Si-rich": {"r²SCAN": 0.92, "PBEsol": 1.3, "RPBE": 1.04}}, "in r²SCAN": {"guest's nearest atoms' distances, Å": {"Ru": [2.59, 2.59, 2.59, 2.59, 2.59, 2.59, 2.59, 2.59], "Si": [2.93, 2.93, 2.93, 2.93, 2.93, 2.93]}, "guest's Bader charge, e": 1.4, "guest's Bader volume, Å³": 10.9, "guest's moment, μB": 0.0, "relaxation volume, Å³": 7.8, "those distances in the perfect crystal, Å": {"Ru": [2.52, 2.52, 2.52, 2.52, 2.52, 2.52, 2.52, 2.52], "Si": [2.91, 2.91, 2.91, 2.91, 2.91, 2.91]}, "guest's distance from the site, Å": 0.0, "largest move of a host atom, Å": 0.06, "strain energy of the fixed cell, eV": 0.04, "atoms around the guest (x y z from it, Å)": "Ru -1.49 -1.49 -1.49; Ru -1.49 1.49 1.49; Ru -1.49 -1.49 1.49; Ru -1.49 1.49 -1.49; Ru 1.49 1.49 -1.49; Ru 1.49 -1.49 1.49; Ru 1.49 -1.49 -1.49; Ru 1.49 1.49 1.49; Si 0.00 0.00 2.93; Si 0.00 0.00 -2.93; Si 0.00 2.93 0.00; Si 0.00 -2.93 0.00; Si -2.93 0.00 0.00; Si 2.93 0.00 0.00"}}, "added, as an interstitial": {"solution energy, eV": {"r²SCAN": 7.08, "PBEsol": 7.1, "RPBE": 6.39, "optB86b-vdW": 6.48}, "agreement": "r²SCAN, PBEsol, RPBE and optB86b-vdW put it from 6.39 to 7.10 eV, a spread of 10% of r²SCAN's value.", "in r²SCAN": {"form": "The guest is on a site of Si, 0.29 Å from its centre. Empty or shared site: Si (2.6 Å from the guest). An atom of Si (2.6 Å from the guest) lies off the sites, 2.17 Å from an atom of Si. An atom of Si (2.6 Å from the guest) lies off the sites, 2.17 Å from an atom of Si.", "guest's nearest atoms' distances, Å": {"Si": [2.57, 2.57, 2.81, 2.82, 3.06, 3.06, 3.11], "Ru": [2.65, 2.65, 2.65, 2.65, 2.74, 2.74, 2.74, 2.74]}, "guest's moment, μB": 0.0, "relaxation volume, Å³": 32.6, "atoms around the guest (x y z from it, Å)": "Si 0.00 -1.08 2.33; Si 0.00 1.09 2.33; Ru 1.88 -1.51 1.10; Ru -1.88 -1.51 1.10; Ru 1.88 1.51 1.10; Ru -1.88 1.51 1.10; Ru 1.50 -1.47 -1.76; Ru -1.50 -1.47 -1.76; Ru 1.50 1.47 -1.76; Ru -1.50 1.47 -1.76; Si 0.00 -2.81 -0.16; Si 0.00 2.81 -0.16; Si 3.04 0.00 -0.35; Si -3.04 0.00 -0.35; Si 0.00 0.00 -3.11", "strain energy of the fixed cell, eV": 0.69}}}, "compared": {"Ru-rich (where Si vacancies cost nothing)": {"lowest of these sites": {"r²SCAN": "Ru site", "PBEsol": "Si site", "RPBE": "Si site", "optB86b-vdW": "Si site"}, "each route's highest saddle over the guest on its lowest site, or in a pair with a vacancy where that lies lower, eV": {"as an interstitial": {"r²SCAN": 9.16, "PBEsol": 9.35, "RPBE": 8.36, "optB86b-vdW": 8.68}, "by Ru vacancies": {"r²SCAN": 4.52, "PBEsol": 5.73, "RPBE": 4.57, "optB86b-vdW": 5.16}, "by Si vacancies": {"r²SCAN": 4.2, "PBEsol": 4.09, "RPBE": 3.74, "optB86b-vdW": 3.86}}, "such a pair's depth under the lowest site, with its vacancy paid for and with no clusters, eV": {"on Si sites": {"r²SCAN": 0.14, "PBEsol": 0.32, "RPBE": 0.35, "optB86b-vdW": 0.36}}, "lowest of these routes": {"r²SCAN": "by Si vacancies", "PBEsol": "by Si vacancies", "RPBE": "by Si vacancies", "optB86b-vdW": "by Si vacancies"}}, "Si-rich": {"lowest of these sites": {"r²SCAN": "Ru site", "PBEsol": "Ru site", "RPBE": "Ru site", "optB86b-vdW": "Ru site"}, "each route's highest saddle over the guest on its lowest site, eV": {"as an interstitial": {"r²SCAN": 9.29, "PBEsol": 9.47, "RPBE": 8.47, "optB86b-vdW": 8.66}, "by Ru vacancies": {"r²SCAN": 4.11, "PBEsol": 4.01, "RPBE": 3.74, "optB86b-vdW": 3.94}, "by Si vacancies": {"r²SCAN": 4.87, "PBEsol": 6.05, "RPBE": 4.79, "optB86b-vdW": 5.04}}, "lowest of these routes": {"r²SCAN": "by Ru vacancies", "PBEsol": "by Ru vacancies", "RPBE": "by Ru vacancies", "optB86b-vdW": "by Ru vacancies"}}}, "notes_on_the_results": {"doubts": ["In r²SCAN the guest and a vacancy on the Ru sites still repel by 0.22 eV when 5.05 Å apart. If that comes from the cell's size, that site's solution, binding and activation energies are off by up to as much.", "In r²SCAN the guest and a vacancy on the Si sites still attract by 0.30 eV when 5.05 Å apart. If that comes from the cell's size, that site's solution, binding and activation energies are off by up to as much.", "The route as an interstitial has doubts, which its own record lists.", "The route by Ru vacancies has doubts, which its own record lists.", "The route by Si vacancies has doubts, which its own record lists."]}, "run_times": ["r²SCAN relaxation of the perfect supercell, in our DFT code (108 atoms): 90 s on 16 vCPUs (Intel Xeon).", "r²SCAN single points at the full cutoff, on the fine mesh with a search for lower electronic states, and on the coarse mesh, in our DFT code, 8 runs (108 to 109 atoms): 40 to 56 s each on one H100.", "single points in PBEsol, RPBE, optB86b-vdW, in our DFT code, 4 runs (108 to 109 atoms): 10 to 29 s each on one H100.", "relaxations of a reference crystal or molecule in each functional, in our DFT code, 8 runs (1 to 8 atoms): 4 to 13 s each on 8 vCPUs (AMD EPYC).", "a search for single sites' forms with the learned potential PET-OMat-S 1.0, which only proposes structures, 2 runs (108 atoms): 48 to 59 s each on 4 vCPUs (AMD EPYC).", "r²SCAN relaxations of one site, in our DFT code, 2 runs (108 atoms): 109 s each on 8 vCPUs (AMD EPYC 9755).", "a search for forms and paths with the learned potential PET-OMat-S 1.0, which only proposes structures, 2 runs (109 atoms): 2,982 to 3,928 s each on 8 vCPUs (AMD EPYC).", "a stretch of the search for the lowest path, which is many r²SCAN relaxations and elastic bands, in our DFT code (109 atoms): 1,254 s on one H100."]}